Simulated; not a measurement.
{"formula": "SrBi2Al2O7", "space_group": "R32", "property": "large polarons", "method": {"name": "r²SCAN, by Fröhlich's model and Feynman's solution of it, from the band masses, the Born charges and the vibrations at Γ", "program": "dft", "known_error": "In our tests on six simple semiconductors and halides, the electrons' coupling lay within 20% of the value that follows from measurements in five (listed by Devreese, arXiv:cond-mat/0004497) and was half of it in CuCl (whose measured phonon we took from memory), and holes, edges of d or f bands and compounds of Pb, Bi or Po weren't tested."}, "notes": ["Spin–orbit coupling is left out. Where an edge is made of the levels of Bi, other than s levels, it can change that carrier's mass severalfold, and the other values change with the mass.", "Masses are in electron masses, at the polar phonons' energy from each band edge, and α is the Fröhlich coupling. The model leaves out short-range forces, which can trap a carrier whatever its α.", "Here k is in the reciprocal vectors of the cell that is given.", "The remaining notes are on the crystal's structure and ground state.", "With spin–orbit coupling a gap in r²SCAN is usually too narrow, so it needn't be nearer the real one than the gap without."], "structure": {"cell": {"a": 5.433, "c": 23.368}, "sites": [["Sr", "3a", 0, 0, 0], ["Bi", "6c", 0, 0, 0.2178], ["Al", "6c", 0, 0, 0.4254], ["O", "3b", 0, 0, 0.5], ["O", "18f", 0.0094, 0.3777, 0.0681]], "relaxed_in": "r²SCAN", "starting_structure": "a calculated one from the Open Quantum Materials Database"}, "values": {"electron_frohlich_coupling": 5.04, "electron_polaron_binding_meV": 186, "electron_polaron_mass_m_e": null, "hole_frohlich_coupling": null, "hole_polaron_binding_meV": null, "hole_polaron_mass_m_e": null, "mean_longitudinal_polar_phonon_meV": 33}, "ground_state": {"method": "r²SCAN", "program": "dft", "energy_above_hull_meV_per_atom": 63, "magnetic_order": "none"}, "notes_on_the_results": {"notes": ["ε∞ is 3.43 and ε₀ is 11.5, and 1/ε∞ − 1/ε₀, as a mean over directions, is 0.201. The longitudinal polar modes that screen most lie between 5 and 99 meV. One mean stands for them only roughly.", "Electrons, at a point near k = (0.34, 0.34, 0): the conductivity mass is 0.88, and α uses ⟨√m⟩² = 1.3. Summed over the polar modes, α is 5.04, and with a mean phonon of 34 meV the length √(ħ/2mω) is 9.1 Å. The polaron is bound by 186 meV, and its mass is 12. With the band's anisotropy, the coupling adds to the polaron's mass, to first order, as α = 7.34 would in a round band. By direction and band, the masses run from about 0.57 to 110 or more, so one mass stands for them only roughly. The polaron's mass counts as no value, since at so strong a coupling it rises steeply with any error in α, and the carrier may trap itself.", "Holes, at a point near k = (0.29, 0.29, 0): the conductivity mass is 9.4, and α uses ⟨√m⟩² = 9.0. Summed over the polar modes, α is 14.01, and with a mean phonon of 33 meV the length √(ħ/2mω) is 3.6 Å. The polaron is bound by 779 meV, and its mass is 5800. By direction and band, the masses run from about 3.6 to 22 or more, so one mass stands for them only roughly. The polaron's binding and mass are unsure, since so strongly coupled a carrier may well trap itself and hop, which a large polaron's model doesn't describe. None of these numbers for the holes counts as a value, since in some directions their band turns back short of the energy at which its mass is fitted, so that the fitted masses jump from one direction to the next, and since in r²SCAN another valley at Γ, or a flat stretch of the band, lies within 0.05 eV of their edge, and the model leaves that out.", "Each band within 0.12 eV of an edge is calculated out to 0.4 Å⁻¹ from it, and interpolated smoothly between the calculated directions. The conductivity mass is from the carriers' mean squared speed in those bands, by Boltzmann's weights. Their kT is set to two fifths of the phonons' energy, so that a parabolic band's current would be carried at that energy.", "For the coupling and the range of masses, a band is taken as a parabola in each direction, which understates α and the polaron's mass where it flattens further out. Where it doesn't reach the phonons' energy, the parabola is fitted where it comes nearest to that, and is rough. In the coupling, a split-off band counts by its Boltzmann factor at 300 K, or is left out if it's over 0.04 eV away and flat in some direction. A polaron's mass is the conductivity mass times the factor that Feynman's whole solution gives for the ellipsoid that best fits its band.", "The remaining notes are on the crystal's structure and ground state.", "Without spin–orbit coupling, a wide gap in r²SCAN of an oxide of Bi is typically within about 10% of the measured edge of absorption."]}, "run_times": {"this_property": ["r²SCAN DFPT Γ-point phonons, permittivity and Born charges with their ground state (12 atoms, 49 k-points, further k-points of its own for the field's response): 17 s on 16 vCPUs (AMD EPYC).", "r²SCAN single point with band energies, 2 runs (12 atoms, 49 k-points, bands at 197 k-points): 8 to 9 s each on 16 vCPUs (AMD EPYC).", "r²SCAN single point with band energies, 3 runs (12 atoms, 49 k-points): from 8 s to 10 s (both of those: bands at 3 k-points) on 4 vCPUs (Intel Xeon), summing to 27 s.", "Together these used 11 vCPU-minutes."]}}